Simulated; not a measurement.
{"series": "Scattering at the faces of Ru (hcp), with about 8 C atoms on each nm², laid at random and annealed", "what_changes": "the face", "about": "These values are gathered from the members' own records, and the series may have further members that aren't given here. A pair of members is compared in the methods that have both. The methods disagree on it if two put it in opposite orders, each by more than any stated margin, and it's otherwise too close to tell if one is within that margin. Signs are counted likewise. A percentage is null where the mean size is within the margin. Agreement between methods doesn't show that they're right.", "quantities": [{"quantity": "drift_lost", "methods_and_checks": ["Plane-wave PAW DFT in the DFT code gave the probabilities with which the face reflects each Bloch state at the Fermi level of a half-infinite crystal into each other one. Boltzmann's equation then gave what that costs a current along the face, with the crystal's own band velocities and one mean free path for all states. Nothing is fitted. Structures were relaxed in r²SCAN (with rVV10 under a sheet), in cells about 1 nm wide, but for steps and ordered layers. A learned potential first relaxed any defects and roughness, and annealed or melted any cover that was laid at random, which may have ordered. All methods share those structures. Faces and their endings were chosen by their geometry, and not by their energies. drift_lost is 0 for a face that keeps every electron's velocity along it, and 1 for a diffuse one, and it passes 1 where electrons are turned back. One minus it is the specularity that gives a thick film the same resistivity under Fuchs' boundary condition on this crystal's own Fermi surface. That isn't the one that the free-electron formula would fit, nor the share that keeps its wavevector. The added resistivity times the thickness is for one such face on a film that is much thicker than the mean free path, and doesn't depend on that path. Both are means over the current's directions in the face, unless one is named. A point defect's cross-section is the rise in drift_lost over the flat bare face's, times the area for each defect. The atoms are frozen. Left out are roughness on scales beyond the cell, any conduction by surface states or by a covering layer itself, collisions while an electron lingers at the face, and a thin film's own quantised bands. This method missed its lab check. The main method differed from 14 measured rises in resistivity of thin single-crystal films, of 6 elemental metals, by a factor of 1.8 on average (all too low), with a guessed roughness or cover and the other face diffuse. In the one magnet it was over fourfold too low. It differed from 12 measured effects of covering or roughening a face by a factor of 2.0 on average, and on differences between one metal's covers did hardly better than predicting none. Nearly all of those measurements are from one laboratory. No compound has a firm check. Earlier calculations of scattering at faces missed too. For adsorbates in eight small cells, a cutoff of 570 eV, a thicker slab and a denser self-consistent mesh each moved drift_lost by at most 1.5%, four times the summed k-points by at most 3% (but one bare face's by 7%), and a deeper and finer relaxation by at most 6%. Cells 1.5 times as wide moved it by at most 3% for four rough faces and by +13% for an oxidised one, and raised four lone adsorbates' cross-sections by 0 to 23%. A smearing of 0.2 eV can itself change a face's reflections. Quantum wave packets, in tight-binding models fitted to DFT, were run on wide unrelaxed films 4 to 10 nm thick, with a lifetime of 15 fs. Their rise over the bulk's resistivity was the following multiple of this model's for the same finite film: 1.07 to 1.4 for rough Cu(111) and Cu(100), 1.4 to 1.6 for rough Rh(111), 1.6 to 2.4 for rough Mo(100), 0.8 to 0.9 for flat Cu(111), 1.2 to 1.3 for flat Rh(111), and 1.6 to 1.9 for flat Mo(100). On flat Cu(100) they gave a rise of 2 to 4%, where this model gives under 0.5%."], "members": [{"member": "Ru(0001)", "r²SCAN": 0.81, "PBEsol": 0.812, "LAK": 0.802}, {"member": "Ru(10-10), ending in Ru that lies 0.78 Å above the next layer", "note": "Its two samples' drift_lost differs by 0.07.", "r²SCAN": 0.776, "PBEsol": 0.777, "LAK": 0.775}, {"member": "Ru(11-20)", "r²SCAN": 0.826, "PBEsol": 0.822, "LAK": 0.824}], "agreement": {"margin": 0.02, "all methods": {"on_each_member's_sign": {"agree": 3, "disagree": 0}, "on_each_pair's_order": {"agree": 2, "disagree": 0, "too_close_to_tell": 1}}, "PBEsol against r²SCAN": {"on_each_member's_sign": {"agree": 3, "disagree": 0}, "on_each_pair's_order": {"agree": 2, "disagree": 0, "too_close_to_tell": 1}, "mean_difference": -0.000333, "mean_absolute_difference_as_percent_of_the_mean_size": 0.3, "mean_absolute_difference_in_changes_between_members_as_percent_of_their_mean_size": 12.0}, "LAK against r²SCAN": {"on_each_member's_sign": {"agree": 3, "disagree": 0}, "on_each_pair's_order": {"agree": 2, "disagree": 0, "too_close_to_tell": 1}, "mean_difference": -0.00367, "mean_absolute_difference_as_percent_of_the_mean_size": 0.5, "mean_absolute_difference_in_changes_between_members_as_percent_of_their_mean_size": 14.0}}}, {"quantity": "one face's added resistivity times the film's thickness, in µΩ cm nm", "methods_and_checks": ["Plane-wave PAW DFT in the DFT code gave the probabilities with which the face reflects each Bloch state at the Fermi level of a half-infinite crystal into each other one. Boltzmann's equation then gave what that costs a current along the face, with the crystal's own band velocities and one mean free path for all states. Nothing is fitted. Structures were relaxed in r²SCAN (with rVV10 under a sheet), in cells about 1 nm wide, but for steps and ordered layers. A learned potential first relaxed any defects and roughness, and annealed or melted any cover that was laid at random, which may have ordered. All methods share those structures. Faces and their endings were chosen by their geometry, and not by their energies. drift_lost is 0 for a face that keeps every electron's velocity along it, and 1 for a diffuse one, and it passes 1 where electrons are turned back. One minus it is the specularity that gives a thick film the same resistivity under Fuchs' boundary condition on this crystal's own Fermi surface. That isn't the one that the free-electron formula would fit, nor the share that keeps its wavevector. The added resistivity times the thickness is for one such face on a film that is much thicker than the mean free path, and doesn't depend on that path. Both are means over the current's directions in the face, unless one is named. A point defect's cross-section is the rise in drift_lost over the flat bare face's, times the area for each defect. The atoms are frozen. Left out are roughness on scales beyond the cell, any conduction by surface states or by a covering layer itself, collisions while an electron lingers at the face, and a thin film's own quantised bands. This method missed its lab check. The main method differed from 14 measured rises in resistivity of thin single-crystal films, of 6 elemental metals, by a factor of 1.8 on average (all too low), with a guessed roughness or cover and the other face diffuse. In the one magnet it was over fourfold too low. It differed from 12 measured effects of covering or roughening a face by a factor of 2.0 on average, and on differences between one metal's covers did hardly better than predicting none. Nearly all of those measurements are from one laboratory. No compound has a firm check. Earlier calculations of scattering at faces missed too. For adsorbates in eight small cells, a cutoff of 570 eV, a thicker slab and a denser self-consistent mesh each moved drift_lost by at most 1.5%, four times the summed k-points by at most 3% (but one bare face's by 7%), and a deeper and finer relaxation by at most 6%. Cells 1.5 times as wide moved it by at most 3% for four rough faces and by +13% for an oxidised one, and raised four lone adsorbates' cross-sections by 0 to 23%. A smearing of 0.2 eV can itself change a face's reflections. Quantum wave packets, in tight-binding models fitted to DFT, were run on wide unrelaxed films 4 to 10 nm thick, with a lifetime of 15 fs. Their rise over the bulk's resistivity was the following multiple of this model's for the same finite film: 1.07 to 1.4 for rough Cu(111) and Cu(100), 1.4 to 1.6 for rough Rh(111), 1.6 to 2.4 for rough Mo(100), 0.8 to 0.9 for flat Cu(111), 1.2 to 1.3 for flat Rh(111), and 1.6 to 1.9 for flat Mo(100). On flat Cu(100) they gave a rise of 2 to 4%, where this model gives under 0.5%."], "members": [{"member": "Ru(0001)", "r²SCAN": 5.79, "PBEsol": 5.84, "LAK": 5.75}, {"member": "Ru(10-10), ending in Ru that lies 0.78 Å above the next layer", "note": "Its two samples' drift_lost differs by 0.07.", "r²SCAN": 5.25, "PBEsol": 5.27, "LAK": 5.24}, {"member": "Ru(11-20)", "r²SCAN": 6.36, "PBEsol": 6.35, "LAK": 6.33}], "agreement": {"margin": 0.3, "all methods": {"on_each_member's_sign": {"agree": 3, "disagree": 0}, "on_each_pair's_order": {"agree": 3, "disagree": 0}}, "PBEsol against r²SCAN": {"on_each_member's_sign": {"agree": 3, "disagree": 0}, "on_each_pair's_order": {"agree": 3, "disagree": 0}, "mean_difference": 0.02, "mean_absolute_difference_as_percent_of_the_mean_size": 0.5, "mean_absolute_difference_in_changes_between_members_as_percent_of_their_mean_size": 5.4}, "LAK against r²SCAN": {"on_each_member's_sign": {"agree": 3, "disagree": 0}, "on_each_pair's_order": {"agree": 3, "disagree": 0}, "mean_difference": -0.0267, "mean_absolute_difference_as_percent_of_the_mean_size": 0.5, "mean_absolute_difference_in_changes_between_members_as_percent_of_their_mean_size": 2.7}}}]}